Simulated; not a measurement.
{"formula": "PrRuGe", "space_group": "P4/nmm", "property": "optical response and colour of a metal", "method": {"name": "r²SCAN", "program": "our DFT code", "known_error": "In our tests on 21 metals, its reflectance near 633 nm missed the measured one by 4 percentage points in the median, but by 19 to 28 in copper, TiN and AuAl₂, and in an earlier test by 38 in VN."}, "notes": ["The spectrum is that of independent particles, without local fields or spin–orbit coupling. The free electrons' damping isn't calculated, but taken as 0.1 eV. The transitions between bands are smeared by 0.1 eV, and their lifetimes, which would smooth peaks and dips, are left out.", "A reflectance is a flat surface's at normal incidence, and the colour is that of its mirror reflection in daylight. They and ε are means over polarisations. The film is free-standing and has that mean ε, and the sunlight is AM1.5G. The sphere is far smaller than the wavelength, and a value for a range is a mean over photon energy. The dip is the lowest clear local minimum from 390 to 750 nm, and its place is only rough.", "The 4f electrons of Pr are held in the core, so every transition from or to them is missing.", "The lowest plasmon is taken as the first energy at which ε₁ rises through zero with an ε₂ under 2, or under 5 if that zero is sharp. The strongest peak of energy loss can lie far higher. Over 8 eV ε₁ often grazes zero, so the plasmon can be many eV wide, and another zero could have counted. Its energy hasn't been tested against measurement.", "The remaining notes are on the crystal's structure and ground state.", "Pr is calculated as trivalent, with its 4f electrons held in the core, so their moment and levels are left out. Its PAW file is pslibrary's, regenerated with an added f projector that was set by agreement with VASP."], "caution": "The crystal's structure or ground state is in some doubt; see the notes after the results.", "values": {"unscreened_plasma_energy_of_free_electrons_eV": 3.26, "least_unscreened_plasma_energy_over_polarisations_eV": 3.12, "polarisation_of_plasmon_and_onset": "along c", "lowest_plasmon_eV": 14.66, "interband_onset_eV": null, "reflectance_percent": {"450 nm": 45, "550 nm": 50, "633 nm": 45, "650 nm": 44}, "permittivity_at_633_nm": {"ε1": 8.6, "ε2": 17}, "dip_in_reflectance": {"wavelength_nm": 420, "reflectance_percent": 41}, "interband_ε2": {"0.5 eV": 48, "0.75 eV": 21, "1 eV": 20, "1.25 eV": 20, "1.5 eV": 15, "2 eV": 17, "3 eV": 11, "5 eV": 9.6}, "colour_CIELAB": {"L*": 76, "a*": -6, "b*": 5, "C*": 7}, "sunlight_absorbed_by_an_opaque_piece_percent": 50, "daylight_through_a_10_nm_film_percent": 24, "width_of_hyperbolic_range_eV": 0.0, "absorption_of_a_small_sphere_in_water_um2_per_um3": {"400 to 700 nm": 15, "700 to 1350 nm": 6.8}, "mean_interband_ε2_from_800_to_2500_nm": 22}, "structure": {"origin_choice": 2, "cell": {"a": 4.312, "c": 6.959}, "sites": [["Pr", "2c", 0.25, 0.25, 0.3123], ["Ru", "2a", 0.75, 0.25, 0], ["Ge", "2c", 0.25, 0.25, 0.8144]], "relaxed_in": "r²SCAN", "starting_structure": "a calculated one from the Materials Project"}, "ground_state": {"method": "r²SCAN", "program": "our DFT code", "energy_above_hull_meV_per_atom": 0, "magnetic_order_without_4f_moments": "none"}, "notes_on_the_results": {"notes": ["The free electrons' plasma energy is 3.26 eV (3.1 across c and 3.5 along c). The plasmon is given for light polarised along c, where the crystal conducts best. That polarisation's ε₁ first rises through zero at 1.71 eV, but with an ε₂ of 8.2 that is too damped to count as a plasmon. The lowest zero that is sharp, or has little loss, is the plasmon at 14.66 eV.", "Up to 8 eV, the mean ε₂ of the transitions between bands has local peaks of 20 at 2.2 eV and 12 at 4.6 eV. For light polarised along c, the ε₂ of the transitions between bands is already over 1 at 0.3 eV, the lowest energy that is looked at, so no onset is given. A clear window, in which it stays under 1 just above the plasmon, is looked for only where the plasmon lies under 5 eV.", "At 633 nm, by axis, ε is 9.9 + 20i across c and 6.2 + 9.9i along c. Depending on the polarisation, it reflects 49% across c and 36% along c, a contrast of 13 points.", "Between 0.5 and 5 eV, a small sphere of it in water absorbs with its most prominent peak at 3.38 eV, where its cross-section for each volume is 33 μm² per μm³ and ε is −0.68 + 8.3i for the polarisation that absorbs most. By 5 eV that cross-section has risen further, to 53. The sphere's plasmon needs ε₁ near −3.5 and a small ε₂.", "From 0.77 eV to 1.70 eV, ε₁ is negative for one polarisation and positive for another, and that is the widest of several such stretches. But to count as hyperbolic it has to be larger in size than ε₂ in both, and no such range is 0.05 eV wide. Within that stretch it comes nearest at 1.45 eV, where ε is 9.1 + 18i across c and −6.5 + 13i along c.", "The remaining notes are on the crystal's structure and ground state.", "Learned potentials relaxed some other structures of this formula and put them higher, and DFT didn't calculate them, so one may still be lower."]}, "run_times": {"this_property": ["Our DFT code, r²SCAN single point with independent-particle optics (6 atoms, 490 k-points, 58 empty bands): 4.8 min on 4 vCPUs (AMD EPYC)."]}}